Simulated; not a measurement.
{"material": "amorphous In₇₀Mg₂₀Sn₁₀ oxide", "nominal_atomic_percent": {"In": 28.57, "Mg": 8.16, "O": 59.18, "Sn": 4.08}, "how_its_cells_were_made": "The learned potential PET-MAD-S 1.6 cooled 6 melts of about 98 atoms (starting temperature 3400 to 3700 K) at 74 to 240 K/ps, with its pressure corrected to DFT's, to 45% of their starting temperature, and then to 300 K in a few ps. VASP, in r²SCAN+rVV10 without spin, then relaxed each glass's atoms and volume at 0 K. Springs kept the hot anions from pairing. So fast a quench leaves more disorder than a real glass has, and the composition may really crystallise or unmix.", "cells": 6, "density": {"method": "The volume that VASP's r²SCAN+rVV10 gave after the learned potential's quench.", "known_error": "It was 4% from the measured density (root mean square) in 45 oxide glasses and dense films.", "g_per_cm3": 6.22}, "thermal_conductivity": {"method": "Calculated by the harmonic theory of Allen and Feldman, in r²SCAN+rVV10 without spin, by our plane-wave PAW DFT code. That relaxed each cell's atoms again at its volume, to 0.003 eV/Å, and found its force constants by perturbation theory, at 500 eV and Γ. They were interpolated to 4×4×4 wavevectors, with the long-ranged forces of the Born charges. A mode's diffusivity sums its couplings to the others by the heat flux, and we gave that sum's delta function a Gaussian's standard deviation of 1.1 meV, which is four spacings of the lower half of the modes. The modes have Bose–Einstein statistics, and the structure is frozen at every temperature. Anharmonicity, the long free paths of sound waves, any electrons' heat and a film's interfaces are left out.", "known_error": "It usually reads low, and it failed its check on films. For about 55 bulk oxide glasses at room temperature, it gave a median 0.8 of the measured value, and 0.65 to 1.1 for eight in ten. About a quarter of those were measured as diffusivities, which we multiplied by our own heat capacities. For 19 oxide and nitride films the median was 0.8 too, but that range was 0.5 to 1.6, and it predicted the changes between one laboratory's films no better than assuming none. In–Zn and In–Ga–Zn oxides read 0.45 to 0.75, and no oxide of Hf or Zr could be checked. Other temperatures are nearly unchecked, and the cold values can be much lower still, as Si₃N₄'s was at 100 K.", "numerical_tests": "In tests on three to fourteen oxide cells each, other k-points, a higher cutoff or HSE06 moved the value at 300 K by under 2%. Twice the atoms moved Al₂O₃'s by 2%, and SiO₂'s by −1 ± 8%. VASP's force constants, with our own sum, agreed within 3% in two cells.", "cautions": ["Some of these results are doubtful; see the notes after them."], "at_300_k_w_per_m_k": 0.761, "its_standard_error_over_the_cells": 0.01, "by_cell_at_300_k_w_per_m_k": {"1": 0.714, "2": 0.795, "3": 0.72, "4": 0.799, "5": 0.762, "6": 0.775}, "thermal_diffusivity_at_300_k_mm2_per_s": 0.307, "by_temperature_w_per_m_k": {"100 K": 0.413, "150 K": 0.551, "200 K": 0.648, "250 K": 0.715, "300 K": 0.761, "400 K": 0.816, "500 K": 0.846, "600 K": 0.863}, "notes_on_the_results": {"cautions": ["In cell 3, the Bragg reflections are near or over our limit for a glass, so there may be some crystalline order.", "In cell 2, some interpolated modes away from Γ are imaginary, and are left out."]}}, "minimum_thermal_conductivity": {"method": "Cahill and Pohl's formula, for comparison, with the speeds of sound from Voigt's averages of VASP's r²SCAN+rVV10 elastic constants. For those a learned potential proposed how the ions follow a strain.", "known_error": "For about 75 oxides and nitrides, the value at 300 K was a median 1.0 times the measured one, and 0.7 to 1.6 for eight in ten. Such cells' Young's moduli average about a fifth under the measured ones, so the speeds are probably a tenth low.", "longitudinal_and_transverse_speeds_km_per_s": [5.14, 2.58], "at_300_k_w_per_m_k": 0.92, "at_high_temperature_w_per_m_k": 1.0}, "thermodynamics": {"method": "Our harmonic sums over the same r²SCAN+rVV10 modes of our DFT code, at constant volume.", "known_error": "They weren't checked against measurements. They leave out anharmonicity, expansion, the glass transition and the configurational entropy.", "heat_capacity_j_per_g_k": {"100 K": 0.172, "150 K": 0.255, "200 K": 0.319, "250 K": 0.366, "300 K": 0.398, "400 K": 0.439, "500 K": 0.461, "600 K": 0.474}, "vibrational_entropy_at_300_k_j_per_k_and_mole_of_atoms": 21.3, "zero_point_energy_mev_per_atom": 62.6}, "vibrations": {"method": "Our sums over the same harmonic r²SCAN+rVV10 modes and Allen–Feldman diffusivities of our DFT code, with the cells pooled. A participation ratio is 1 where all atoms share a mode's energy equally.", "known_error": "They weren't checked against measurements. In four cells of various glasses, VASP's wavenumbers agreed within about 5 cm⁻¹ (root mean square). So small a cell describes the lowest band poorly, and overstates a localised mode's participation ratio.", "columns": ["per cent of the modes", "their mean diffusivity in mm²/s", "per cent of the conductivity at 300 K", "their mean participation ratio at Γ", "per cent of the infrared intensity at Γ, by the Born charges of every cell"], "by_wavenumber_per_cm": {"0 to 50": [1.8, 0.844, 6.3, 0.14, 0.3], "50 to 100": [8.8, 0.476, 17.3, 0.25, 1.4], "100 to 150": [11.2, 0.402, 18.1, 0.29, 2.2], "150 to 200": [9.4, 0.346, 12.8, 0.33, 4.0], "200 to 250": [7.8, 0.257, 7.6, 0.36, 5.5], "250 to 300": [7.3, 0.206, 5.4, 0.33, 8.3], "300 to 350": [8.0, 0.227, 6.2, 0.32, 11.6], "350 to 400": [7.5, 0.24, 5.7, 0.31, 12.3], "400 to 450": [7.1, 0.247, 5.2, 0.29, 18.3], "450 to 500": [7.1, 0.261, 5.1, 0.29, 13.8], "500 to 550": [6.8, 0.25, 4.3, 0.27, 8.3], "550 to 600": [6.5, 0.218, 3.3, 0.24, 6.5], "600 to 650": [5.2, 0.176, 1.9, 0.18, 3.7], "650 to 700": [3.6, 0.096, 0.6, 0.09, 2.3], "700 to 750": [1.4, 0.041, 0.1, 0.04, 1.0], "750 to 800": [0.5, 0.025, 0.0, 0.03, 0.5]}}, "dielectric_response": {"method": "Perturbation theory in r²SCAN+rVV10 by our DFT code, on a shifted 2×2×2 mesh, with the ions' part from the harmonic modes at Γ. One soft mode can dominate that part in a cell, so these are medians over every cell.", "known_error": "These weren't themselves checked against measurements. In 356 oxide cells both constants were a median 2% above those of a method in VASP, whose static constant erred by about 25% against measured oxides. That one was 1.6 to 1.8 times too high for five of nine films with much La or Zr, and only 0.4 to 0.6 of the four highest measured constants, those of Nb₂O₅, SrTa₂O₆, LaLuO₃ and a bismuth borate.", "electronic_dielectric_constant": 4.18, "static_dielectric_constant": 14.9, "mean_born_charges_e": {"In": 3.2, "Mg": 2.07, "O": -2.1, "Sn": 3.93}}, "notes_on_the_results": {"remarks": ["3 of the 6 melts showed Bragg peaks at first, and ended amorphous only when cooled again, faster."]}, "run_times": ["r²SCAN+rVV10 relaxation, perturbation theory with a field and Allen–Feldman sums in our DFT code, 6 runs (98 atoms): 447 to 725 s each on 16 vCPUs (AMD EPYC)."]}